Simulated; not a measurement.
{"fragment": "Mo(CO)5", "formula": "MoC5O5", "covered_by": "Si*, 26 in the cell, or 15.7 a nm²", "face": "tetragonal MoSi₂(112)", "about": "Part of a network of reactions for the thermal atomic layer deposition of MoSi2 on itself. The slab was cut from the crystal at rev-vdW-DF2's lattice (a = 3.215, c = 7.867 Å), and is 8.3 Å thick, with its lowest 57% of atoms held and Si outermost. In rev-vdW-DF2 it had the lowest surface energy of 19 endings of 9 low-index faces that aren't polar, each in its smallest cell, at chemical potentials midway between those of the film's equilibria with its two neighbouring solids. In rev-vdW-DF2's tests of this slab with Cl, CO and an adatom, a finer k-mesh than the energies' moved an energy of adsorption by up to 0.02 eV (1.8%), a wider cell (where the site was the same) by 0.03 eV (2.3%), and more held layers by 0.09 eV (7.4%), where the percentages are of those energies' mean size. Its outer atoms shift off their symmetric places, in patterns that lie within 0.02 eV a cell of one another. The film is taken to be this form of the crystal, though it may grow in another, or be amorphous.", "method": "Plane-wave PAW DFT in our DFT code. rev-vdW-DF2 made the structures and vibrations, from starts that learned potentials proposed, and r²SCAN+rVV10, optB88-vdW and RPBE are single points on those structures. optB88-vdW is close kin to rev-vdW-DF2, so their agreement shows little. RPBE has no dispersion, so it binds large fragments too weakly, to the slab and to each other. A star marks what is adsorbed. Energies are electronic, with no zero-point energy unless they say so. PET-MAD ran with D3 dispersion. The slab is Mo32Si80, with its lowest 64 atoms held, in a cell of 1.65 nm² by 30 Å, with a dipole correction. Its k-mesh is 2×2 shifted for structures and 2×2 shifted for energies, which are extrapolated from a Gaussian smearing of 0.2 eV. Each energy had a search for lower electronic states. rev-vdW-DF2's also tested for a magnet, and the other methods have spin only where it found one. In a bond or a structure the slab's atoms are marked (s) and the layer's (l), and z is from the slab's highest atom under the layer alone. Atoms count as bonded within 1.22 times the sum of their covalent radii plus 0.1 Å, and hollows of different stacking aren't told apart. Wavenumbers are with the slab held still, so by the reduced mass the stretch of a bond to one of its atoms is too low, by up to about half where that atom is much the lighter. The layer is held still too, so the stretch of a heavy atom's bond to one of its light atoms can be several times too low. The layer serves as the surface. Its atoms stay near their places in the lowest arrangement found in which all touch the slab, and none of the slab's moves by over about 1.8 Å. Each energy is taken against that layer alone. Whatever the equation names is added to the whole layer. Whether such a layer would form, or last at a process's temperature, isn't tested here.", "the_layer_alone_in_rev-vdW-DF2": {"copies_by_their_bonds": {"Si to 1 Si": 10, "Si to 1 Mo and 2 Si": 4, "Si to 1 Mo and 3 Si": 4, "Si to 1 Mo and 4 Si": 2, "Si to 2 Si": 2, "Si to 1 Mo and 1 Si": 2, "Si to 4 Si": 1, "Si to 3 Si": 1}, "contacts_of_bonding_length_between_copies": {"Si–Si": 41}, "it_rebuilds_the_face": "It moves atoms of the slab by up to about 1.4 Å."}, "known_errors": ["Against 9 binding energies of H, O and small molecules on Ru, Rh and Ir, derived from measurements, the mean absolute error was 0.33 eV (29% of the mean size) in rev-vdW-DF2, 0.49 (43%) in r²SCAN+rVV10, 0.33 (29%) in optB88-vdW and 0.29 (25%) in RPBE. In rev-vdW-DF2, all of them were too strong. RPBE's error is mostly that of NH₃ and two alkanes, which it binds too weakly or not at all. In rev-vdW-DF2, 7 differences between them of over 0.2 eV (0.61 on average) were 25% off, and 100% had the right sign. So rev-vdW-DF2 missed our pass mark (0.2 eV and 25%, with differences under 50% off and 85% right in sign). Trends between faces are barely tested. No measured case had a halogen, a precursor or a large ligand, or was on Mo or a compound.", "In all 26 whole reactions that were checked against tabulated enthalpies (of metal halides, carbonyls and RuO₄), all four methods put the way from the gaseous precursor to the film too far uphill, by a mean 1.6 to 1.9 eV a molecule (47% to 57% of the mean size). Their spread doesn't show this error, and how it's shared among the steps is unknown.", "That check is of clean faces. Among spectators only two values were checked, water's binding among O on Ru and CO's barrier to burning among O on Rh (with 0.44 of a layer, against the measured 0.5), and the mean absolute error was 0.18 eV (20% of the mean size) in rev-vdW-DF2, 0.33 (37%) in r²SCAN+rVV10, 0.18 (21%) in optB88-vdW and 0.27 (30%) in RPBE. These are too few for a pass.", "A lower arrangement may exist. A fragment that is no step's reactant has seldom had such a start.", "Of 161 random states and tops on covered faces, a search twice as long from another seed found one lower by over 0.1 eV for 29 (18%), by 1.12 eV at most, and only a higher one for 25. It found one for 1 of the 2 that had none.", "In 14 random cases with no spin in the narrower cells, VASP's r²SCAN+rVV10 gave the saddles' heights over their two ends within 0.008 eV of this program's on average (1.0% of their mean size), and 0.04 eV at worst."], "search": "The learned potential PET-MAD relaxed 112 starts, and then 96 changes to the lowest. Another learned potential relaxed the lowest again, with more starts. DFT relaxed 3 of the proposed structures.", "reaction": "Mo(solid) + 5 CH4(g) + 5 H2O(g) → Mo(CO)5* + 15 H2(g)", "its_energy_eV": {"covered": {"rev-vdW-DF2": 8.32, "r²SCAN+rVV10": 9.61, "optB88-vdW": 7.62, "RPBE": 9.58, "range": "1.99 eV, 23% of their mean size (1.99 eV without RPBE)", "signs": "agree"}, "clean": {"rev-vdW-DF2": 8.42, "r²SCAN+rVV10": 9.7, "optB88-vdW": 7.75, "RPBE": 9.77}}, "rise_from_the_clean_face_eV": {"rev-vdW-DF2": -0.1, "r²SCAN+rVV10": -0.08, "optB88-vdW": -0.13, "RPBE": -0.2, "range": "0.12 eV, 94% of their mean size (0.05 eV without RPBE)", "signs": "agree"}, "in_rev-vdW-DF2": {"bonded": "Mo to 2 Si", "bonded_on_the_clean_face": "Mo to 1 Si", "bonds_to_the_slab_Å": {"Mo1–Si(l)": [2.67, 2.7]}, "own_bonds_Å": {"Mo1–C2": 2.06, "C2–O3": 1.15, "Mo1–C4": 2.07, "C4–O5": 1.15, "Mo1–C6": 2.02, "C6–O7": 1.15, "Mo1–C8": 2.06, "C8–O9": 1.16, "Mo1–C10": 2.05, "C10–O11": 1.15}, "bader_charge_e": -0.08, "bader_charges_e": {"Mo1": 1.24, "C2": 0.85, "O3": -1.11, "C4": 0.85, "O5": -1.11, "C6": 0.87, "O7": -1.09, "C8": 0.8, "O9": -1.1, "C10": 0.84, "O11": -1.12}, "work_function_eV": {"the_layer_alone": 4.7, "with_it": 4.73}, "wavenumbers_cm-1": "28 30 39 51 58 72 79 82 83 87 89 92 130 336 365 370 384 394 399 400 427 460 475 495 500 560 565 587 1949 1956 1984 1987 2045", "structure_Å": "Mo1 0.00 0.00 4.57; C2 -2.03 -0.26 4.82; O3 -3.14 -0.42 5.06; C4 0.15 -2.06 4.61; O5 0.20 -3.21 4.69; C6 0.16 -0.02 6.58; O7 0.26 -0.02 7.73; C8 -0.23 2.04 4.77; O9 -0.37 3.16 5.00; C10 2.04 0.23 4.54; O11 3.18 0.35 4.61; Si(l) 0.66 -0.77 2.10; Si(l) -0.67 1.20 2.25"}, "doubts": ["Some of these results are doubtful; see the notes after them."], "notes_on_the_results": {"doubts": ["The layer itself may not last. In rev-vdW-DF2 a structure of it in which a copy rose out of contact with the slab lay 0.45 eV lower, and was set aside."]}, "run_times": ["a search for a fragment's layers with the learned potential PET-MAD (151 atoms): 5,990 s on 16 vCPUs (AMD EPYC).", "anneals by molecular dynamics, and relaxations with a learned potential, and not DFT, 2 runs (138 to 140 atoms): 32 to 97 s each on one shared H100.", "relaxations with a learned potential, and not DFT, 3 runs (138 to 149 atoms): 2 to 44 s each on one shared H100.", "rev-vdW-DF2 relaxation of a slab in our DFT code, 14 runs (138 to 149 atoms): 125 to 1,508 s each on 16 vCPUs (AMD EPYC, Intel Xeon).", "rev-vdW-DF2 single point on a slab in our DFT code, with a search for lower electronic states, 4 runs (138 to 149 atoms): 54 to 573 s each on 16 vCPUs (AMD EPYC, Intel Xeon).", "a search for a fragment's poses with the learned potential PET-MAD (149 atoms): 1,533 s on 16 vCPUs (AMD EPYC).", "r²SCAN+rVV10 single point on a slab in our DFT code, with a search for lower electronic states, 2 runs (138 to 149 atoms): 135 to 141 s each on 16 vCPUs (AMD EPYC).", "optB88-vdW single point on a slab in our DFT code, with a search for lower electronic states, 2 runs (138 to 149 atoms): 46 to 101 s each on 16 vCPUs (AMD EPYC).", "RPBE single point on a slab in our DFT code, with a search for lower electronic states, 2 runs (138 to 149 atoms): 57 to 82 s each on 16 vCPUs (AMD EPYC, Intel Xeon).", "rev-vdW-DF2 force constants of an adsorbate by finite differences in our DFT code, 2 runs (149 atoms): 963 to 1,817 s each on 16 vCPUs (AMD EPYC, Intel Xeon)."]}